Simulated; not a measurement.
{"formula": "Fe2HfSnO6", "space_group": "P1", "property": "electric field gradients and quadrupole couplings", "method": {"name": "r²SCAN+U (U = 2.5 eV on Fe)", "program": "dft", "known_error": "In our tests on 74 crystals, none a known magnet or with a U, 83 quadrupole couplings lay typically 10% from the measured ones, but small ones can be far off, and in four salts with nearly degenerate d orbitals Fe's Mössbauer splittings were mostly 1.6 to 3 times too large."}, "notes": ["The gradients are for atoms at rest. Vzz is the tensor's principal value of largest size. A coupling is the size of eQVzz/h, for the isotope's tabulated quadrupole moment Q (Stone, IAEA, INDC(NDS)-0833, 2021). A site's number counts its element's sites in the structure's order.", "Spin–orbit coupling is left out, which can move the gradients at and beside Hf and Sn. In our tests it moved some heavy elements' by next to nothing, and Bi's in Bi₂Se₃ by over half.", "The gradients are those of the magnetic state, whose order, uneven filling of the orbitals or slight distortion can give a site a gradient or an asymmetry that the structure's symmetry forbids. Where it makes a site's atoms differ, the largest is given. An NQR line leaves out the hyperfine field of that order, which would split it.", "The remaining notes are on the crystal's structure and ground state.", "In our tests on oxides, the gap in r²SCAN with a U missed measured ones by 0.5 eV on average, and was about as often too wide as too narrow.", "r²SCAN+U can choose the wrong magnetic order, or give one to a crystal that really has none."], "caution": "Some of these results are doubtful; see the notes after them.", "structure": {"cell": {"a": 5.285, "b": 5.34, "c": 5.64, "alpha": 61.88, "beta": 62.25, "gamma": 60.59}, "sites": [["Fe", "1a", 0, 0, 0], ["Fe", "1a", 0.4991, 0.5002, 0.5089], ["Hf", "1a", 0.2154, 0.2005, 0.3702], ["Sn", "1a", 0.7098, 0.7017, 0.8765], ["O", "1a", 0.0895, 0.8137, 0.6639], ["O", "1a", 0.3274, 0.5838, 0.1792], ["O", "1a", 0.4103, 0.0816, 0.6842], ["O", "1a", 0.6028, 0.9247, 0.1608], ["O", "1a", 0.8142, 0.4233, 0.6647], ["O", "1a", 0.9273, 0.3187, 0.1628]], "relaxed_in": "r²SCAN+U (U = 2.5 eV on Fe)", "starting_structure": "a calculated one from the Alexandria database"}, "values": {"sites": {"Fe1": {"Vzz_1e21_V_per_m2": 16.3, "asymmetry": 0.17}, "Fe2": {"Vzz_1e21_V_per_m2": 16.2, "asymmetry": 0.12}, "Hf": {"Vzz_1e21_V_per_m2": 6.87, "asymmetry": 0.66, "isotope": "177Hf", "quadrupole_coupling_size_MHz": 560, "highest_NQR_line_MHz": 114}, "Sn": {"Vzz_1e21_V_per_m2": 3.43, "asymmetry": 0.76}, "O1": {"Vzz_1e21_V_per_m2": 5.98, "asymmetry": 0.59, "Vzz_axis": "towards a neighbouring Sn", "isotope": "17O", "quadrupole_coupling_size_MHz": 3.7, "highest_NQR_line_MHz": 1.05}, "O2": {"Vzz_1e21_V_per_m2": -3.87, "asymmetry": 0.83, "Vzz_axis": "at 52° to its shortest bond (to Hf)", "isotope": "17O", "quadrupole_coupling_size_MHz": 2.4, "highest_NQR_line_MHz": 0.652}, "O3": {"Vzz_1e21_V_per_m2": 5.71, "asymmetry": 0.72, "Vzz_axis": "towards a neighbouring Sn", "isotope": "17O", "quadrupole_coupling_size_MHz": 3.53, "highest_NQR_line_MHz": 0.979}, "O4": {"Vzz_1e21_V_per_m2": -3.59, "asymmetry": 0.58, "Vzz_axis": "at 75° to its shortest bond (to Fe)", "isotope": "17O", "quadrupole_coupling_size_MHz": 2.22, "highest_NQR_line_MHz": 0.63}, "O5": {"Vzz_1e21_V_per_m2": 5.74, "asymmetry": 0.71, "Vzz_axis": "towards a neighbouring Sn", "isotope": "17O", "quadrupole_coupling_size_MHz": 3.55, "highest_NQR_line_MHz": 0.985}, "O6": {"Vzz_1e21_V_per_m2": -3.67, "asymmetry": 0.77, "Vzz_axis": "at 55° to its shortest bond (to Hf)", "isotope": "17O", "quadrupole_coupling_size_MHz": 2.27, "highest_NQR_line_MHz": 0.624}}}, "ground_state": {"method": "r²SCAN+U", "program": "dft", "energy_above_hull_meV_per_atom": 35, "magnetic_order": "ferrimagnetic"}, "notes_on_the_results": {"notes": ["By Löwdin's projections, O1's p orbital along the axis of Vzz holds 1.61 electrons, and the two across it 1.77 each on average; O3's p orbital along the axis of Vzz holds 1.61 electrons, and the two across it 1.77 each on average; O5's p orbital along the axis of Vzz holds 1.61 electrons, and the two across it 1.77 each on average. These counts move charge from anions to cations, so they compare only between sites with like neighbours, and to about 0.03 electron. In our tests an imbalance of under 0.2 electron followed the gradient poorly.", "Where the asymmetry is near 1, Vzz's sign and axis say little.", "The remaining notes are on the crystal's structure and ground state.", "The lowest calculated mixture of competing phases rests on the fitted energy of Fe, with which that metal's compounds are usually off by 0.1 eV for each of its atoms, and seldom by over 0.3. Alloys and other metal-rich compounds of Fe are left out in r²SCAN+U, and one of them might lower the mixture.", "Its opposed Fe moments are equal, as in an antiferromagnet, and it counts as ferrimagnetic only because no symmetry relates their sites.", "The electrons with a U may settle in several states, and this is the lowest that a search found in this cell."]}, "run_times": {"this_property": ["r²SCAN+U single point with electric field gradients (10 atoms, 7×7×7 k-mesh, spin-polarised): 39 s on 16 vCPUs (AMD EPYC).", "r²SCAN+U single point (10 atoms, 7×7×7 k-mesh, spin-polarised): 61 s on 16 vCPUs (AMD EPYC).", "Together these used 27 vCPU-minutes."]}}